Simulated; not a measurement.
{"formula": "ZrNbAl2", "space_group": "Pnma", "property": "optical response and colour of a metal", "method": {"name": "r²SCAN", "program": "dft", "known_error": "In our tests on 21 metals, its reflectance near 633 nm missed the measured one by 4 percentage points in the median, but by 19 to 28 in copper, TiN and AuAl₂, and in an earlier test by 38 in VN."}, "notes": ["The spectrum is that of independent particles, without local fields or spin–orbit coupling. The free electrons' damping isn't calculated, but taken as 0.1 eV. The transitions between bands are smeared by 0.1 eV, and their lifetimes, which would smooth peaks and dips, are left out.", "A reflectance is a flat surface's at normal incidence, and the colour is that of its mirror reflection in daylight. They and ε are means over polarisations. The film is free-standing and has that mean ε, and the sunlight is AM1.5G. The sphere is far smaller than the wavelength, and a value for a range is a mean over photon energy.", "The lowest plasmon is taken as the first energy at which ε₁ rises through zero with an ε₂ under 2, or under 5 if that zero is sharp. The strongest peak of energy loss can lie far higher. Over 8 eV ε₁ often grazes zero, so the plasmon can be many eV wide, and another zero could have counted. Its energy hasn't been tested against measurement."], "values": {"unscreened_plasma_energy_of_free_electrons_eV": 3.06, "least_unscreened_plasma_energy_over_polarisations_eV": 2.3, "polarisation_of_plasmon_and_onset": "along b", "lowest_plasmon_eV": 16.96, "interband_onset_eV": null, "reflectance_percent": {"450 nm": 49, "550 nm": 49, "633 nm": 53, "650 nm": 53}, "permittivity_at_633_nm": {"ε1": 2.0, "ε2": 21}, "interband_ε2": {"0.5 eV": 60, "0.75 eV": 45, "1 eV": 33, "1.25 eV": 30, "1.5 eV": 28, "2 eV": 20, "3 eV": 17, "5 eV": 10}, "colour_CIELAB": {"L*": 76, "a*": 3, "b*": 1, "C*": 3}, "sunlight_absorbed_by_an_opaque_piece_percent": 44, "daylight_through_a_10_nm_film_percent": 24, "width_of_hyperbolic_range_eV": 0.0, "absorption_of_a_small_sphere_in_water_um2_per_um3": {"400 to 700 nm": 13, "700 to 1350 nm": 4.9}, "mean_interband_ε2_from_800_to_2500_nm": 37}, "structure": {"cell": {"a": 7.364, "b": 3.737, "c": 10.698}, "sites": [["Zr", "4c", 0.2245, 0.25, 0.1998], ["Nb", "4c", 0.4514, 0.25, 0.9085], ["Al", "4c", 0.0717, 0.25, 0.8384], ["Al", "4c", 0.3027, 0.25, 0.4862]], "relaxed_in": "r²SCAN", "starting_structure": "a calculated one from the Alexandria database"}, "ground_state": {"method": "r²SCAN", "program": "dft", "energy_above_hull_meV_per_atom": 111, "magnetic_order": "none"}, "notes_on_the_results": {"notes": ["The free electrons' plasma energy is 3.06 eV (2.3 along a, 4.0 along b and 2.7 along c). The plasmon is given for light polarised along b, where the crystal conducts best. That polarisation's ε₁ first rises through zero at 1.78 eV, but with an ε₂ of 18 that is too damped to count as a plasmon. The lowest zero that is sharp, or has little loss, is the plasmon at 16.96 eV.", "For light polarised along b, the ε₂ of the transitions between bands is already over 1 at 0.3 eV, the lowest energy that is looked at, so no onset is given. A clear window, in which it stays under 1 just above the plasmon, is looked for only where the plasmon lies under 5 eV.", "At 633 nm, by axis, ε is 6.2 + 24i along a, 1.8 + 18i along b and −1.9 + 20i along c. Depending on the polarisation, it reflects 54% along a, 50% along b and 56% along c, a contrast of 6 points.", "The absorption of a small sphere of it in water has no strong, clear peak between 0.5 and 5 eV, but rises to 50 μm² per μm³ by 5 eV. The sphere's plasmon needs ε₁ near −3.5 and a small ε₂.", "From 0.63 eV to 2.17 eV, ε₁ is negative for one polarisation and positive for another, and that is the widest of several such stretches. But to count as hyperbolic it has to be larger in size than ε₂ in both, and no such range is 0.05 eV wide. Within that stretch it comes nearest at 1.60 eV, where ε is 8.4 + 24i along a, −3.8 + 22i along b and −3.2 + 31i along c."]}, "run_times": {"this_property": ["r²SCAN single point with independent-particle optics (16 atoms, 216 k-points, 108-point k-mesh for the optics, 190 bands, k·p interpolation between the k-points): 50 s on 16 vCPUs (AMD EPYC)."]}}